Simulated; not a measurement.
{"formula": "NaPdNpSe3", "space_group": "P2_1/m", "property": "magnetic ground state among collinear orders", "method": {"name": "r²SCAN+rVV10", "program": "dft", "known_error": "On compounds of Ce, Yb and the actinides in our tests, it told rightly whether a magnet has a net moment or is an antiferromagnet in 29 of 41, and gave moments to 30 of 43 that have no magnetic order."}, "notes": ["The moments are spins alone, and a site's is that within a sphere whose radius is about 0.4 of its atom's shortest bond.", "A label such as Se1 counts that element's sites, in the structure's order.", "The values with spin–orbit coupling rest on a further run, with no atom moved and the spins started along c. All the others leave it out. A small change in an actinide's spin doesn't show that the coupling matters little.", "A partly filled 5f shell has several states in r²SCAN, and a calculation can end in one that is up to 0.1 eV per atom above the lowest, with another gap and another ranking of the magnetic orders.", "The moments on neptunium are the spins alone, without the orbital moment, which opposes the spin and is usually as large or larger. The real moments on neptunium, and their order, may be quite different, or they may vanish.", "The fillings of the 5f orbitals in these states weren't compared, so some of the difference between them may not be a coupling of the spins.", "r²SCAN puts the filled 5f levels of neptunium too high and the empty ones too low, which can close a gap.", "r²SCAN+rVV10 can give a metal moments that are too large, or that the real one lacks, and can choose the wrong order."], "caution": "Some of these results are doubtful; see the notes after them.", "structure": {"cell": {"a": 8.11, "b": 4.168, "c": 9.079, "beta": 102.68}, "sites": [["Na", "2e", 0.1863, 0.25, 0.2284], ["Pd", "2e", 0.0976, 0.25, 0.5685], ["Np", "2e", 0.6837, 0.25, 0.1645], ["Se", "2e", 0.0935, 0.25, 0.8622], ["Se", "2e", 0.5652, 0.25, 0.84], ["Se", "2e", 0.7647, 0.25, 0.4811]], "relaxed_in": "r²SCAN+rVV10", "starting_structure": "a calculated one from the Alexandria database"}, "values": {"magnetic_order": "antiferromagnetic", "kind_of_order_is_decided_in_this_method": true, "net_moment_μB_per_formula_unit": 0.0, "site_moments_μB": {"Pd": [0.07, -0.07], "Np": [3.14, -3.14], "Se1": [0.08, -0.08], "Se2": [0.08, -0.08], "Se3": [0.06, -0.06]}, "with_spin_orbit": {"sizes_of_spin_moments_μB": {"Np": 2.95}}, "without_it_on_the_same_k_points": {"sizes_of_spin_moments_μB": {"Np": 3.24}}, "list_of_orders": [{"order": "the ground state's order (spins opposed in none of the Np–Np pairs at 4.14 Å, none at 4.21 Å, none at 6.86 Å and all at 7.34 Å)", "energy_meV_per_magnetic_atom": -63}, {"order": "spins opposed in none of the Np–Np pairs at 4.14 Å, none at 4.21 Å, all at 6.86 Å and none at 7.34 Å", "energy_meV_per_magnetic_atom": -63}, {"order": "spins opposed in none of the Np–Np pairs at 4.14 Å, none at 4.21 Å, all at 6.86 Å and all at 7.34 Å", "energy_meV_per_magnetic_atom": -63}, {"order": "spins opposed in none of the Np–Np pairs at 4.14 Å, all at 4.21 Å, all at 6.86 Å and none at 7.34 Å", "energy_meV_per_magnetic_atom": -50}, {"order": "parallel spins", "energy_meV_per_magnetic_atom": 0}, {"order": "spins opposed in all of the Np–Np pairs at 4.14 Å, half at 4.21 Å, half at 6.86 Å and half at 7.34 Å", "energy_meV_per_magnetic_atom": 103}]}, "ground_state": {"method": "r²SCAN+rVV10", "program": "dft", "energy_above_hull_meV_per_atom": 96}, "notes_on_the_results": {"notes": ["By their coarse meshes of k-points, the list's energies can be several meV off.", "Spins are parallel out to 7.28 Å, and opposed in all of the Np–Np pairs at 7.35 Å and in all at 7.63 Å. The spins form (001) layers 2.9 to 5.9 Å apart, two up and two down.", "This is the lowest state found from nine collinear starts. The list's distances and energies, per Np, are from rougher runs with fewer k-points, on the structure relaxed from parallel spins. With the two compared states relaxed and with the full k-points, this state lies 73 meV per Np below parallel spins. The list leaves out further states, from −49 up.", "Spin–orbit coupling takes the ground state's density of states at the Fermi level from 0.26 to 0.14 per eV per atom."]}}